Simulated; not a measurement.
{"material": "W₅Si₃ on diamond(001)", "family": "contacts to diamond", "design": {"semiconductor": "diamond", "face": "(001)", "contact": "W5Si3", "termination": null}, "name": "W₅Si₃ on diamond(001)", "semiconductor": "diamond", "semiconductor_face": "(001)", "contact": "W5Si3", "contact_structure": "W₅Si₃ type", "contact_space_group": "I4/mcm", "spin": "none, so any magnetic order is left out", "terminating_element": null, "segregated_element": null, "method": "Periodic cells of alternating semiconductor and contact, each with two interfaces and its own orientation of the contact, which takes the strain. The learned potential PET-MAD chose each cell's endings and arrangement. Our DFT code then relaxed all but the semiconductor's middle in r²SCAN (PAW, 480 eV). A barrier joins r²SCAN's Fermi level to the bulk's HSE06 band edges through the electrostatic potential in that middle, with spin–orbit coupling in the valence edge. It and the interface energy are means of the cell's two interfaces. The interface energy is against the bulk semiconductor and the strained contact, whose strain energy is the learned potential's, at the chemical potentials given, which are in the middle of any range that is left free, and against the pure element for any added atoms. That with no reservoir has each cell at the potentials that favour it least, of those that the two crystals allow. A relaxation has settled once its forces are under 0.12 eV/Å and the next step promises under 0.03 eV, or once they are under 0.35 eV/Å and two steps have gained under 0.03 eV.", "check_against_measurements": {"summary": "This method failed its comparison with measurements on such contacts. Against published hole barriers of 38 contacts on bare or terminated diamond, it was 0.62 eV off (root mean square), and 0.31 eV too high on average. The difference between two contacts or terminations was 0.66 eV off, which ties with the 0.67 eV of predicting none. Compounds and interface energies are unchecked. That comparison came before terminated faces were made to keep their order, and a rerun of most of those cases was no better. The calculated gap is 5.30 eV, against a measured 5.47 (as quoted by Baumann and Nemanich, Journal of Applied Physics 83, 2072, 1998). So these values are this method's, and aren't known to be a real contact's.", "properties": {}}, "notes": ["every interface is clean and at 0 K; the search lets the outer 3 to 4 Å of each crystal mix, which for a reactive metal can take up most or all of the contact, as that may be only 11 Å thick", "the search is short and can miss the lowest arrangement, and the barriers have no image lowering or band bending", "the k-mesh is shifted to leave out the zone's centre, so states at a band's very edge aren't sampled; a negative barrier means that the Fermi level lies in the band, and its size is rough", "VASP supplied the band edges' small steps from the k-mesh to the true extrema, and the spin–orbit shift"], "electron_barrier_eV": 4.3, "hole_barrier_eV": 1.0, "hse06_band_gap_eV": 5.3, "interface_energy_J_per_m2": 4.25, "interface_energy_with_no_reservoir_J_per_m2": 4.29, "values_are": "means over the cells", "cells_without_a_result": 0, "barrier_standard_error_eV": 0.1, "barrier_standard_error_is": "from the 0.14 eV by which such a contact's cells usually scatter", "chemical_potentials_against_the_elements_eV": {"C": 0.0, "W": -0.13, "Si": -0.21}, "cells": [{"contact_face": "(100)", "contact_strains_percent": [4.7, 1.9], "area_angstrom2": 50.7, "formula": "C184Si22W34", "electron_barrier_eV": 4.23, "hole_barrier_eV": 1.07, "interface_energy_J_per_m2": 4.43, "k_mesh": [6, 4, 1], "largest_force_eV_per_angstrom": 0.338, "relaxation_settled": true, "thickest_mixed_layer_angstrom": 0.0, "contact_atoms": 56, "contact_atoms_over_3.6_angstrom_from_the_semiconductors": 40, "structure_from_the_learned_potential": {"lattice_angstrom": [[5.035, 0.0, 0.0], [0.0, 10.071, 0.0], [-2.526, 5.017, 37.619]], "species": ["W", "W", "Si", "Si", "W", "W", "Si", "Si", "W", "W", "W", "W", "Si", "Si", "C", "C", "C", "C", "C", "C", "C", "C", "C", "C", "C", "C", "C", "C", "C", "C", "C", "C", "C", "C", "C", "C", "C", "C", "C", "C", "C", "C", "C", "C", "C", "C", "C", "C", "C", "C", "C", "C", "C", "C", "C", "C", "C", "C", "C", "C", "C", "C", "C", "C", "C", "C", "C", "C", "C", "C", "C", "C", "C", "C", "C", "C", "C", "C", "C", "C", "C", "C", "C", "C", "C", "C", "C", "C", "C", "C", "C", "C", "C", "C", "C", "C", "C", "C", "C", "C", "C", "C", "C", "C", "C", "C", "C", "C", "C", "C", "C", "C", "C", "C", "C", "C", "C", "C", "C", "C", "C", "C", "C", "C", "C", "C", "C", "C", "C", "C", "C", "C", "C", "C", "C", "C", "C", "C", "C", "C", "C", "C", "C", "C", "C", "C", "C", "C", "C", "C", "C", "C", "C", "C", "C", "C", "C", "C", "C", "C", "C", "C", "C", "C", "C", "C", "C", "C", "C", "C", "C", "C", "C", "C", "C", "C", "C", "C", "C", "C", "C", "C", "C", "C", "C", "C", "C", "C", "C", "C", "C", "C", "C", "C", "C", "C", "C", "C", "Si", "Si", "W", "W", "W", "W", "Si", "Si", "W", "W", "Si", "Si", "W", "W", "W", "W", "Si", "Si", "W", "W", "W", "W", "Si", "Si", "W", "W", "Si", "Si", "W", "W", "W", "W", "Si", "Si", "W", "W", "W", "W", "Si", "Si", "W", "W"], "cartesian_positions_angstrom": [[3.78, 8.816, -14.178], [1.264, 8.822, -14.177], [1.266, 3.782, -14.052], [3.784, 3.784, -14.053], [5.038, 1.515, -13.543], [2.528, 6.051, -13.539], [2.533, 0.411, -12.47], [5.043, 7.148, -12.474], [5.041, 4.735, -11.857], [2.523, 2.825, -11.858], [5.044, 9.518, -11.681], [2.521, 8.11, -11.68], [5.044, 2.286, -11.237], [2.521, 5.27, -11.238], [-0.001, 1.167, -9.79], [2.519, 6.393, -9.789], [5.04, 5.756, -9.739], [2.52, 1.792, -9.747], [2.522, 8.66, -9.741], [5.04, 8.956, -9.744], [5.037, 4.188, -9.686], [2.519, 3.36, -9.686], [1.261, 6.246, -8.944], [1.261, 1.311, -8.947], [3.774, 1.308, -8.949], [3.781, 6.245, -8.946], [1.261, 8.812, -8.925], [3.781, 8.809, -8.926], [3.779, 3.774, -8.89], [1.259, 3.772, -8.887], [1.292, 0.027, -8.038], [1.228, 7.526, -8.034], [3.746, 0.026, -8.037], [3.813, 7.526, -8.029], [1.315, 5.019, -7.988], [3.72, 5.019, -7.988], [3.834, 2.528, -7.987], [1.205, 2.53, -7.979], [0.0, 0.022, -7.152], [2.52, 7.532, -7.151], [5.035, 5.027, -7.126], [2.52, 0.013, -7.133], [0.004, 7.545, -7.127], [2.522, 2.519, -7.123], [5.033, 2.518, -7.077], [2.517, 5.029, -7.084], [5.038, 8.819, -6.25], [2.518, 8.808, -6.256], [0.0, 6.29, -6.232], [5.037, 1.254, -6.219], [2.52, 1.262, -6.229], [2.522, 6.294, -6.228], [0.006, 3.781, -6.211], [2.518, 3.769, -6.211], [1.262, 8.81, -5.356], [3.776, 8.81, -5.357], [3.777, 6.296, -5.34], [1.261, 1.255, -5.337], [3.777, 1.254, -5.336], [1.265, 6.297, -5.341], [3.777, 3.775, -5.33], [1.263, 3.78, -5.324], [1.256, 7.554, -4.452], [3.78, 7.552, -4.452], [1.262, 10.067, -4.451], [3.775, -0.006, -4.452], [3.776, 5.037, -4.446], [1.257, 2.515, -4.447], [1.259, 5.042, -4.443], [3.778, 2.514, -4.446], [2.518, 7.553, -3.561], [2.518, 0.0, -3.561], [2.518, 2.518, -3.561], [2.518, 5.036, -3.561], [0.0, 7.553, -3.561], [0.0, 0.0, -3.561], [0.0, 2.518, -3.561], [5.036, 5.036, -3.561], [2.518, 8.812, -2.67], [2.518, 1.259, -2.67], [2.518, 3.777, -2.67], [2.518, 6.294, -2.67], [0.0, 8.812, -2.67], [0.0, 1.259, -2.67], [5.036, 3.777, -2.67], [5.036, 6.294, -2.67], [3.777, 6.294, -1.78], [3.777, 8.812, -1.78], [3.777, 1.259, -1.78], [3.777, 3.777, -1.78], [1.259, 6.294, -1.78], [1.259, 8.812, -1.78], [1.259, 1.259, -1.78], [1.259, 3.777, -1.78], [3.777, 7.553, -0.89], [3.777, 10.071, -0.89], [3.777, 2.518, -0.89], [3.777, 5.036, -0.89], [1.259, 7.553, -0.89], [1.259, 10.071, -0.89], [1.259, 2.518, -0.89], [1.259, 5.036, -0.89], [0.0, 5.036, 0.0], [0.0, 7.553, 0.0], [0.0, 0.0, 0.0], [0.0, 2.518, 0.0], [2.518, 5.036, 0.0], [2.518, 7.553, 0.0], [2.518, 0.0, 0.0], [2.518, 2.518, 0.0], [0.0, 6.294, 0.89], [0.0, 8.812, 0.89], [0.0, 1.259, 0.89], [5.036, 3.777, 0.89], [2.518, 6.294, 0.89], [2.518, 8.812, 0.89], [2.518, 1.259, 0.89], [2.518, 3.777, 0.89], [1.259, 3.777, 1.78], [1.259, 6.294, 1.78], [1.259, 8.812, 1.78], [1.259, 1.259, 1.78], [3.777, 3.777, 1.78], [3.777, 6.294, 1.78], [3.777, 8.812, 1.78], [3.777, 1.259, 1.78], [1.259, 5.036, 2.67], [1.259, 7.553, 2.67], [1.259, 0.0, 2.67], [1.259, 2.518, 2.67], [3.777, 5.036, 2.67], [3.777, 7.553, 2.67], [3.777, 0.0, 2.67], [3.777, 2.518, 2.67], [2.518, 2.518, 3.561], [2.518, 5.036, 3.561], [2.518, 7.553, 3.561], [2.518, 0.0, 3.561], [5.036, 2.518, 3.561], [5.036, 5.036, 3.561], [5.036, 7.553, 3.561], [0.0, 0.0, 3.561], [-0.002, 3.776, 4.45], [0.003, 6.301, 4.45], [2.515, 3.779, 4.454], [2.514, 1.253, 4.455], [2.517, 8.815, 4.456], [2.518, 6.294, 4.454], [0.0, 1.256, 4.452], [5.033, 8.809, 4.456], [3.776, 3.776, 5.34], [3.776, 1.254, 5.344], [3.782, 6.296, 5.34], [1.254, 3.782, 5.341], [1.257, 8.808, 5.346], [1.258, 6.296, 5.343], [1.258, 1.256, 5.341], [3.774, 8.81, 5.347], [3.767, 2.512, 6.226], [1.251, 5.043, 6.233], [1.266, 2.511, 6.22], [3.778, 5.042, 6.225], [1.266, 7.554, 6.241], [3.77, 7.555, 6.238], [3.778, 10.063, 6.238], [1.252, 10.068, 6.231], [5.036, 2.491, 7.092], [2.517, 5.049, 7.098], [5.035, 7.577, 7.112], [2.515, 2.514, 7.12], [5.028, 5.033, 7.126], [2.51, 10.06, 7.105], [2.517, 7.552, 7.157], [5.036, 0.006, 7.142], [-0.001, 3.699, 7.971], [2.516, 3.84, 7.974], [2.514, 1.206, 7.987], [-0.005, 6.349, 7.979], [-0.006, 8.81, 8.031], [5.032, 1.288, 8.038], [2.51, 6.257, 8.033], [2.512, 8.831, 8.03], [1.258, 3.771, 8.872], [3.777, 3.775, 8.872], [3.758, 1.27, 8.942], [1.27, 1.265, 8.941], [3.786, 6.29, 8.929], [1.236, 6.29, 8.933], [3.771, 8.814, 8.964], [1.252, 8.811, 8.966], [3.315, 2.551, 9.68], [1.709, 2.544, 9.683], [0.795, 5.003, 9.667], [4.228, 5.01, 9.671], [3.87, 0.018, 9.808], [1.158, 0.019, 9.812], [1.356, 7.533, 9.808], [3.679, 7.534, 9.806], [2.518, 0.065, 11.114], [5.034, 7.493, 11.116], [0.009, 4.607, 11.606], [2.526, 2.928, 11.62], [0.004, 9.847, 11.904], [2.516, 7.787, 11.902], [2.52, 5.353, 12.418], [0.0, 2.19, 12.43], [5.034, 6.481, 13.341], [2.524, 1.041, 13.349], [1.257, 8.804, 13.999], [3.778, 8.803, 14.0], [3.773, 3.772, 14.192], [1.256, 3.767, 14.192], [2.516, 6.568, 14.723], [5.036, 0.967, 14.732], [0.001, 5.481, 15.695], [2.515, 2.054, 15.697], [0.002, 8.036, 16.14], [2.514, 9.565, 16.143], [2.518, 4.578, 16.685], [5.032, 2.956, 16.686], [2.519, 7.134, 17.162], [5.035, 0.392, 17.165], [0.004, 6.028, 18.107], [2.517, 1.504, 18.11], [3.775, 3.768, 18.78], [1.257, 3.766, 18.781], [3.774, 8.8, 18.762], [1.258, 8.801, 18.762], [5.034, 1.494, 19.447], [2.516, 6.038, 19.452], [2.518, 0.376, 20.369], [5.032, 7.15, 20.37], [2.521, 2.935, 20.876], [5.033, 4.59, 20.878], [5.036, 9.562, 21.399], [2.516, 8.035, 21.401], [5.033, 2.097, 21.853], [2.515, 5.425, 21.853], [2.524, 0.988, 22.782], [5.034, 6.538, 22.788]]}, "structure_relaxed_in_r2scan": {"lattice_angstrom": [[5.035, 0.0, 0.0], [0.0, 10.071, 0.0], [-2.522, 5.022, 37.679]], "species": ["W", "W", "Si", "Si", "W", "W", "Si", "Si", "W", "W", "W", "W", "Si", "Si", "C", "C", "C", "C", "C", "C", "C", "C", "C", "C", "C", "C", "C", "C", "C", "C", "C", "C", "C", "C", "C", "C", "C", "C", "C", "C", "C", "C", "C", "C", "C", "C", "C", "C", "C", "C", "C", "C", "C", "C", "C", "C", "C", "C", "C", "C", "C", "C", "C", "C", "C", "C", "C", "C", "C", "C", "C", "C", "C", "C", "C", "C", "C", "C", "C", "C", "C", "C", "C", "C", "C", "C", "C", "C", "C", "C", "C", "C", "C", "C", "C", "C", "C", "C", "C", "C", "C", "C", "C", "C", "C", "C", "C", "C", "C", "C", "C", "C", "C", "C", "C", "C", "C", "C", "C", "C", "C", "C", "C", "C", "C", "C", "C", "C", "C", "C", "C", "C", "C", "C", "C", "C", "C", "C", "C", "C", "C", "C", "C", "C", "C", "C", "C", "C", "C", "C", "C", "C", "C", "C", "C", "C", "C", "C", "C", "C", "C", "C", "C", "C", "C", "C", "C", "C", "C", "C", "C", "C", "C", "C", "C", "C", "C", "C", "C", "C", "C", "C", "C", "C", "C", "C", "C", "C", "C", "C", "C", "C", "C", "C", "C", "C", "C", "C", "Si", "Si", "W", "W", "W", "W", "Si", "Si", "W", "W", "Si", "Si", "W", "W", "W", "W", "Si", "Si", "W", "W", "W", "W", "Si", "Si", "W", "W", "Si", "Si", "W", "W", "W", "W", "Si", "Si", "W", "W", "W", "W", "Si", "Si", "W", "W"], "cartesian_positions_angstrom": [[3.777, 8.816, -14.271], [1.259, 8.818, -14.27], [1.261, 3.78, -14.048], [3.777, 3.781, -14.048], [5.036, 1.469, -13.572], [2.519, 6.092, -13.575], [2.52, 0.379, -12.56], [5.035, 7.18, -12.562], [5.036, 4.776, -11.909], [2.519, 2.782, -11.906], [5.036, 9.487, -11.712], [2.515, 8.142, -11.717], [5.037, 2.33, -11.225], [2.518, 5.229, -11.23], [-0.006, 1.186, -9.777], [2.518, 6.368, -9.776], [5.037, 5.748, -9.772], [2.516, 1.798, -9.769], [2.512, 8.626, -9.748], [5.031, 8.983, -9.749], [5.038, 4.182, -9.702], [2.519, 3.363, -9.699], [1.259, 6.241, -8.955], [1.253, 1.308, -8.956], [3.773, 1.304, -8.951], [3.778, 6.242, -8.958], [1.253, 8.807, -8.936], [3.772, 8.801, -8.938], [3.781, 3.774, -8.902], [1.26, 3.772, -8.9], [1.296, 0.028, -8.04], [1.222, 7.52, -8.041], [3.74, 0.02, -8.042], [3.814, 7.517, -8.04], [1.312, 5.016, -7.994], [3.726, 5.019, -7.996], [3.829, 2.531, -7.993], [1.206, 2.53, -7.991], [-0.0, 0.012, -7.153], [2.519, 7.533, -7.153], [5.037, 5.029, -7.124], [2.518, 0.007, -7.135], [0.001, 7.542, -7.131], [2.518, 2.522, -7.124], [5.034, 2.518, -7.088], [2.519, 5.035, -7.092], [5.039, 8.813, -6.252], [2.52, 8.804, -6.255], [-0.006, 6.287, -6.23], [5.038, 1.253, -6.229], [2.518, 1.261, -6.237], [2.52, 6.296, -6.227], [0.002, 3.779, -6.214], [2.516, 3.776, -6.216], [1.262, 8.807, -5.359], [3.778, 8.813, -5.363], [3.771, 6.294, -5.34], [1.261, 1.257, -5.343], [3.777, 1.26, -5.344], [1.26, 6.291, -5.343], [3.777, 3.777, -5.332], [1.258, 3.777, -5.328], [1.262, 7.55, -4.456], [3.774, 7.554, -4.459], [1.26, 10.069, -4.458], [3.777, 0.0, -4.455], [3.776, 5.036, -4.446], [1.258, 2.515, -4.448], [1.259, 5.034, -4.445], [3.778, 2.519, -4.445], [2.518, 7.553, -3.561], [2.518, 0.0, -3.561], [2.518, 2.518, -3.561], [2.518, 5.036, -3.561], [0.0, 7.553, -3.561], [0.0, 0.0, -3.561], [0.0, 2.518, -3.561], [5.036, 5.036, -3.561], [2.518, 8.812, -2.67], [2.518, 1.259, -2.67], [2.518, 3.777, -2.67], [2.518, 6.294, -2.67], [0.0, 8.812, -2.67], [0.0, 1.259, -2.67], [5.036, 3.777, -2.67], [5.036, 6.294, -2.67], [3.777, 6.294, -1.78], [3.777, 8.812, -1.78], [3.777, 1.259, -1.78], [3.777, 3.777, -1.78], [1.259, 6.294, -1.78], [1.259, 8.812, -1.78], [1.259, 1.259, -1.78], [1.259, 3.777, -1.78], [3.777, 7.553, -0.89], [3.777, 10.071, -0.89], [3.777, 2.518, -0.89], [3.777, 5.036, -0.89], [1.259, 7.553, -0.89], [1.259, 10.071, -0.89], [1.259, 2.518, -0.89], [1.259, 5.036, -0.89], [0.0, 5.036, 0.0], [0.0, 7.553, 0.0], [0.0, 0.0, 0.0], [0.0, 2.518, 0.0], [2.518, 5.036, 0.0], [2.518, 7.553, 0.0], [2.518, 0.0, 0.0], [2.518, 2.518, 0.0], [0.0, 6.294, 0.89], [0.0, 8.812, 0.89], [0.0, 1.259, 0.89], [5.036, 3.777, 0.89], [2.518, 6.294, 0.89], [2.518, 8.812, 0.89], [2.518, 1.259, 0.89], [2.518, 3.777, 0.89], [1.259, 3.777, 1.78], [1.259, 6.294, 1.78], [1.259, 8.812, 1.78], [1.259, 1.259, 1.78], [3.777, 3.777, 1.78], [3.777, 6.294, 1.78], [3.777, 8.812, 1.78], [3.777, 1.259, 1.78], [1.259, 5.036, 2.67], [1.259, 7.553, 2.67], [1.259, 0.0, 2.67], [1.259, 2.518, 2.67], [3.777, 5.036, 2.67], [3.777, 7.553, 2.67], [3.777, 0.0, 2.67], [3.777, 2.518, 2.67], [2.518, 2.518, 3.561], [2.518, 5.036, 3.561], [2.518, 7.553, 3.561], [2.518, 0.0, 3.561], [5.036, 2.518, 3.561], [5.036, 5.036, 3.561], [5.036, 7.553, 3.561], [0.0, 0.0, 3.561], [-0.0, 3.777, 4.449], [-0.004, 6.299, 4.449], [2.518, 3.776, 4.452], [2.515, 1.256, 4.452], [2.515, 8.813, 4.457], [2.517, 6.297, 4.454], [-0.0, 1.255, 4.451], [5.035, 8.811, 4.455], [3.777, 3.78, 5.338], [3.774, 1.25, 5.342], [3.778, 6.301, 5.345], [1.258, 3.782, 5.339], [1.256, 8.809, 5.351], [1.254, 6.3, 5.34], [1.258, 1.251, 5.344], [3.776, 8.811, 5.35], [3.767, 2.511, 6.218], [1.253, 5.047, 6.228], [1.265, 2.512, 6.218], [3.779, 5.044, 6.226], [1.262, 7.554, 6.244], [3.767, 7.558, 6.244], [3.78, 10.065, 6.243], [1.254, 10.065, 6.238], [5.033, 2.496, 7.092], [2.518, 5.051, 7.1], [5.032, 7.575, 7.12], [2.516, 2.516, 7.116], [5.032, 5.037, 7.122], [2.515, 10.058, 7.116], [2.515, 7.548, 7.167], [5.037, 0.005, 7.156], [-0.004, 3.701, 7.978], [2.513, 3.844, 7.982], [2.516, 1.21, 7.992], [-0.001, 6.349, 7.991], [-0.003, 8.807, 8.036], [5.033, 1.296, 8.042], [2.515, 6.251, 8.044], [2.518, 8.827, 8.034], [1.253, 3.773, 8.877], [3.774, 3.774, 8.875], [3.757, 1.261, 8.945], [1.274, 1.261, 8.945], [3.793, 6.291, 8.94], [1.238, 6.291, 8.943], [3.776, 8.81, 8.968], [1.257, 8.808, 8.966], [3.312, 2.545, 9.68], [1.719, 2.545, 9.68], [0.793, 5.006, 9.677], [4.237, 5.007, 9.677], [3.876, 0.013, 9.804], [1.16, 0.011, 9.803], [1.355, 7.536, 9.807], [3.678, 7.536, 9.806], [2.518, 0.028, 11.096], [5.034, 7.521, 11.102], [-0.0, 4.597, 11.624], [2.518, 2.938, 11.63], [-0.0, 9.846, 11.967], [2.516, 7.777, 11.969], [2.517, 5.343, 12.445], [-0.001, 2.2, 12.452], [5.034, 6.444, 13.348], [2.518, 1.083, 13.35], [1.256, 8.805, 14.028], [3.776, 8.804, 14.029], [3.771, 3.772, 14.217], [1.255, 3.77, 14.216], [2.514, 6.536, 14.763], [5.033, 1.003, 14.766], [-0.003, 5.481, 15.721], [2.514, 2.057, 15.719], [-0.002, 8.05, 16.149], [2.515, 9.557, 16.15], [2.515, 4.572, 16.724], [5.033, 2.964, 16.723], [2.514, 7.145, 17.185], [5.032, 0.39, 17.187], [-0.004, 6.037, 18.124], [2.515, 1.499, 18.123], [3.774, 3.767, 18.81], [1.256, 3.768, 18.81], [3.773, 8.802, 18.788], [1.256, 8.802, 18.788], [5.032, 1.48, 19.456], [2.515, 6.055, 19.456], [2.515, 0.394, 20.378], [5.032, 7.14, 20.38], [2.514, 2.974, 20.901], [5.032, 4.559, 20.902], [5.033, 9.532, 21.429], [2.514, 8.075, 21.431], [5.032, 2.068, 21.855], [2.514, 5.468, 21.855], [2.516, 0.971, 22.782], [5.033, 6.564, 22.784]]}}, {"contact_face": "(101)", "contact_strains_percent": [4.7, -6.9], "area_angstrom2": 50.7, "formula": "C159Si21W34", "electron_barrier_eV": 4.36, "hole_barrier_eV": 0.93, "interface_energy_J_per_m2": 4.08, "rough_electron_barriers_at_the_semiconductors_upper_and_lower_faces_from_the_field_in_its_middle_eV": [4.26, 4.46], "k_mesh": [4, 4, 1], "largest_force_eV_per_angstrom": 0.325, "relaxation_settled": true, "thickest_mixed_layer_angstrom": 0.0, "contact_atoms": 55, "contact_atoms_over_3.6_angstrom_from_the_semiconductors": 39, "structure_from_the_learned_potential": {"lattice_angstrom": [[5.035, 5.035, 0.0], [-5.035, 5.035, 0.0], [0.136, -0.209, 33.697]], "species": ["W", "Si", "W", "W", "Si", "W", "W", "W", "W", "W", "Si", "Si", "Si", "W", "C", "C", "C", "C", "C", "C", "C", "C", "C", "C", "C", "C", "C", "C", "C", "C", "C", "C", "C", "C", "C", "C", "C", "C", "C", "C", "C", "C", "C", "C", "C", "C", "C", "C", "C", "C", "C", "C", "C", "C", "C", "C", "C", "C", "C", "C", "C", "C", "C", "C", "C", "C", "C", "C", "C", "C", "C", "C", "C", "C", "C", "C", "C", "C", "C", "C", "C", "C", "C", "C", "C", "C", "C", "C", "C", "C", "C", "C", "C", "C", "C", "C", "C", "C", "C", "C", "C", "C", "C", "C", "C", "C", "C", "C", "C", "C", "C", "C", "C", "C", "C", "C", "C", "C", "C", "C", "C", "C", "C", "C", "C", "C", "C", "C", "C", "C", "C", "C", "C", "C", "C", "C", "C", "C", "C", "C", "C", "C", "C", "C", "C", "C", "C", "C", "C", "C", "C", "C", "C", "C", "C", "C", "C", "C", "C", "C", "C", "C", "C", "C", "C", "C", "C", "C", "C", "C", "C", "C", "C", "Si", "W", "Si", "Si", "W", "W", "W", "W", "Si", "W", "W", "Si", "W", "Si", "W", "W", "Si", "W", "Si", "W", "W", "Si", "W", "W", "Si", "W", "Si", "W", "W", "Si", "W", "W", "Si", "W", "Si", "W", "W", "Si", "W", "W", "Si"], "cartesian_positions_angstrom": [[0.161, 5.384, -12.091], [-0.617, 7.713, -11.971], [-0.508, 2.703, -11.938], [-4.865, 5.005, -11.915], [-2.383, 4.508, -11.622], [2.245, 3.756, -11.316], [1.417, 7.659, -10.355], [-1.393, 6.332, -9.898], [3.763, 6.082, -9.797], [-1.043, 3.761, -9.668], [1.171, 2.15, -9.669], [1.2, 5.363, -9.602], [-0.882, 8.704, -9.541], [-3.708, 4.784, -8.923], [1.292, 7.764, -8.044], [-1.251, 7.544, -8.015], [-1.275, 5.059, -7.985], [-1.246, 2.495, -7.976], [3.768, 5.109, -7.941], [1.235, 2.952, -7.919], [1.234, 4.618, -7.898], [0.028, 7.555, -7.189], [2.516, 7.561, -7.164], [2.531, 2.587, -7.14], [5.004, 5.026, -7.136], [-2.481, 5.044, -7.131], [2.504, 4.979, -7.106], [-0.006, 2.553, -7.095], [-0.009, 4.99, -7.096], [-2.538, 6.313, -6.267], [0.013, 6.29, -6.255], [2.496, 6.295, -6.248], [0.004, 8.813, -6.238], [0.039, 1.258, -6.241], [-2.512, 3.789, -6.229], [2.556, 3.782, -6.171], [-0.051, 3.773, -6.161], [-1.26, 6.307, -5.359], [3.782, 6.302, -5.359], [-3.773, 3.78, -5.349], [-3.765, 6.298, -5.344], [1.252, 6.29, -5.349], [-1.239, 8.816, -5.318], [1.259, 3.784, -5.312], [-1.279, 3.772, -5.308], [-3.774, 5.039, -4.454], [1.259, 7.551, -4.46], [-1.269, 5.042, -4.451], [-1.252, 7.559, -4.451], [1.258, 2.522, -4.448], [3.785, 5.046, -4.45], [-1.266, 2.514, -4.442], [1.259, 5.042, -4.436], [0.0, 0.0, -3.561], [0.0, 2.518, -3.561], [-2.518, 2.518, -3.561], [-2.518, 5.036, -3.561], [2.518, 2.518, -3.561], [2.518, 5.036, -3.561], [0.0, 5.036, -3.561], [0.0, 7.553, -3.561], [0.0, 1.259, -2.67], [0.0, 3.777, -2.67], [-2.518, 3.777, -2.67], [-2.518, 6.294, -2.67], [2.518, 3.777, -2.67], [2.518, 6.294, -2.67], [0.0, 6.294, -2.67], [0.0, 8.812, -2.67], [-3.777, 3.777, -1.78], [1.259, 1.259, -1.78], [-1.259, 1.259, -1.78], [-1.259, 3.777, -1.78], [-1.259, 6.294, -1.78], [3.777, 3.777, -1.78], [1.259, 3.777, -1.78], [1.259, 6.294, -1.78], [-3.777, 5.036, -0.89], [1.259, 2.518, -0.89], [-1.259, 2.518, -0.89], [-1.259, 5.036, -0.89], [-1.259, 7.553, -0.89], [3.777, 5.036, -0.89], [1.259, 5.036, -0.89], [1.259, 7.553, -0.89], [-2.518, 2.518, 0.0], [-2.518, 5.036, 0.0], [0.0, 0.0, 0.0], [0.0, 2.518, 0.0], [0.0, 5.036, 0.0], [0.0, 7.553, 0.0], [2.518, 2.518, 0.0], [2.518, 5.036, 0.0], [-2.518, 3.777, 0.89], [-2.518, 6.294, 0.89], [0.0, 1.259, 0.89], [0.0, 3.777, 0.89], [0.0, 6.294, 0.89], [0.0, 8.812, 0.89], [2.518, 3.777, 0.89], [2.518, 6.294, 0.89], [-1.259, 1.259, 1.78], [-1.259, 3.777, 1.78], [-3.777, 3.777, 1.78], [1.259, 1.259, 1.78], [1.259, 3.777, 1.78], [1.259, 6.294, 1.78], [-1.259, 6.294, 1.78], [3.777, 3.777, 1.78], [-1.259, 2.518, 2.67], [-1.259, 5.036, 2.67], [-3.777, 5.036, 2.67], [1.259, 2.518, 2.67], [1.259, 5.036, 2.67], [1.259, 7.553, 2.67], [-1.259, 7.553, 2.67], [3.777, 5.036, 2.67], [0.0, 0.0, 3.561], [0.0, 2.518, 3.561], [-2.518, 2.518, 3.561], [-2.518, 5.036, 3.561], [2.518, 2.518, 3.561], [2.518, 5.036, 3.561], [0.0, 5.036, 3.561], [0.0, 7.553, 3.561], [2.516, 3.786, 4.451], [2.516, 6.285, 4.45], [-0.002, 6.286, 4.449], [-0.003, 8.817, 4.45], [0.001, 1.257, 4.45], [-2.531, 3.782, 4.451], [-0.002, 3.782, 4.456], [-2.522, 6.289, 4.449], [-1.266, 6.276, 5.332], [1.265, 3.78, 5.342], [3.777, 3.793, 5.345], [1.259, 6.282, 5.341], [-1.273, 3.779, 5.335], [-1.257, 1.263, 5.342], [-3.786, 3.778, 5.352], [1.259, 1.263, 5.341], [-1.263, 7.545, 6.18], [-1.273, 2.522, 6.208], [1.248, 7.543, 6.216], [1.262, 2.518, 6.225], [1.262, 5.027, 6.253], [-1.275, 5.025, 6.261], [3.776, 5.057, 6.269], [-3.784, 5.047, 6.254], [-0.048, 7.548, 7.058], [-0.039, 2.521, 7.074], [-2.47, 7.546, 7.081], [-2.507, 2.512, 7.09], [0.012, 5.031, 7.134], [-5.008, 5.05, 7.168], [-2.566, 5.046, 7.192], [2.505, 5.03, 7.169], [-0.034, 6.308, 7.988], [-0.023, 8.774, 8.008], [-0.012, 3.741, 8.01], [2.533, 3.727, 8.025], [2.524, 6.345, 8.047], [-0.001, 1.324, 8.065], [-2.531, 3.714, 8.055], [-2.523, 6.356, 8.091], [1.266, 3.356, 8.788], [1.197, 6.629, 8.823], [1.19, 8.422, 8.863], [1.267, 1.819, 8.871], [-1.26, 3.815, 8.888], [-1.262, 6.241, 8.897], [-1.247, 8.787, 8.891], [-1.244, 1.285, 8.916], [-0.937, 2.389, 10.41], [-0.41, 7.425, 10.452], [1.304, 5.6, 10.505], [-3.733, 4.343, 10.676], [3.692, 4.955, 10.69], [-1.252, 4.832, 10.766], [1.353, 3.12, 10.908], [2.281, 7.414, 12.14], [-2.188, 6.699, 12.374], [0.27, 1.096, 12.629], [-0.346, 8.487, 12.773], [-0.485, 3.427, 12.776], [0.27, 5.756, 13.006], [2.848, 5.282, 13.223], [-2.738, 4.618, 13.615], [1.73, 3.328, 14.21], [1.217, 7.628, 14.681], [-1.278, 2.119, 14.878], [-0.485, 4.431, 15.043], [-0.496, 9.478, 15.026], [-1.264, 6.778, 15.124], [1.181, 1.295, 15.426], [1.755, 5.55, 15.849], [-2.727, 4.367, 16.451], [2.883, 3.591, 16.865], [0.323, 3.15, 17.13], [-0.504, 5.472, 17.255], [-0.482, 0.445, 17.262], [0.308, 7.79, 17.375], [-2.157, 2.325, 17.643], [-2.726, 6.585, 18.06], [1.765, 5.39, 18.664], [-3.854, 4.616, 19.078], [-1.271, 4.165, 19.373], [-0.466, 6.495, 19.489], [-0.494, 1.476, 19.502], [3.752, 3.788, 19.61], [1.21, 3.342, 19.857], [1.753, 7.612, 20.273], [-2.74, 6.363, 20.865], [2.875, 5.71, 21.38]]}, "structure_relaxed_in_r2scan": {"lattice_angstrom": [[5.035, 5.035, 0.0], [-5.035, 5.035, 0.0], [0.019, -0.22, 33.729]], "species": ["W", "Si", "W", "W", "Si", "W", "W", "W", "W", "W", "Si", "Si", "Si", "W", "C", "C", "C", "C", "C", "C", "C", "C", "C", "C", "C", "C", "C", "C", "C", "C", "C", "C", "C", "C", "C", "C", "C", "C", "C", "C", "C", "C", "C", "C", "C", "C", "C", "C", "C", "C", "C", "C", "C", "C", "C", "C", "C", "C", "C", "C", "C", "C", "C", "C", "C", "C", "C", "C", "C", "C", "C", "C", "C", "C", "C", "C", "C", "C", "C", "C", "C", "C", "C", "C", "C", "C", "C", "C", "C", "C", "C", "C", "C", "C", "C", "C", "C", "C", "C", "C", "C", "C", "C", "C", "C", "C", "C", "C", "C", "C", "C", "C", "C", "C", "C", "C", "C", "C", "C", "C", "C", "C", "C", "C", "C", "C", "C", "C", "C", "C", "C", "C", "C", "C", "C", "C", "C", "C", "C", "C", "C", "C", "C", "C", "C", "C", "C", "C", "C", "C", "C", "C", "C", "C", "C", "C", "C", "C", "C", "C", "C", "C", "C", "C", "C", "C", "C", "C", "C", "C", "C", "C", "C", "Si", "W", "Si", "Si", "W", "W", "W", "W", "Si", "W", "W", "Si", "W", "Si", "W", "W", "Si", "W", "Si", "W", "W", "Si", "W", "W", "Si", "W", "Si", "W", "W", "Si", "W", "W", "Si", "W", "Si", "W", "W", "Si", "W", "W", "Si"], "cartesian_positions_angstrom": [[0.313, 5.388, -12.102], [-0.541, 7.696, -11.957], [-0.452, 2.672, -11.9], [-4.743, 4.968, -11.96], [-2.235, 4.478, -11.554], [2.31, 3.747, -11.34], [1.488, 7.685, -10.398], [-1.356, 6.349, -9.936], [3.854, 6.024, -9.829], [-0.832, 3.765, -9.586], [1.228, 2.092, -9.709], [1.294, 5.414, -9.614], [-0.839, 8.691, -9.543], [-3.662, 4.744, -8.894], [1.294, 7.785, -8.028], [-1.242, 7.558, -8.008], [-1.292, 5.064, -7.974], [-1.244, 2.479, -7.974], [3.741, 5.099, -7.924], [1.227, 2.957, -7.939], [1.233, 4.602, -7.913], [0.026, 7.551, -7.188], [2.524, 7.553, -7.166], [2.528, 2.58, -7.156], [4.993, 5.012, -7.156], [-2.472, 5.045, -7.12], [2.497, 4.976, -7.108], [-0.011, 2.553, -7.102], [-0.013, 4.988, -7.118], [-2.536, 6.316, -6.271], [0.018, 6.291, -6.26], [2.49, 6.292, -6.253], [0.005, 8.81, -6.236], [0.031, 1.253, -6.261], [-2.504, 3.785, -6.224], [2.553, 3.771, -6.179], [-0.056, 3.777, -6.171], [-1.259, 6.304, -5.369], [3.777, 6.296, -5.368], [-3.773, 3.778, -5.35], [-3.77, 6.299, -5.359], [1.255, 6.29, -5.348], [-1.238, 8.808, -5.324], [1.253, 3.772, -5.325], [-1.278, 3.772, -5.307], [-3.773, 5.04, -4.46], [1.258, 7.553, -4.456], [-1.265, 5.044, -4.45], [-1.252, 7.55, -4.451], [1.257, 2.515, -4.449], [3.784, 5.041, -4.454], [-1.266, 2.509, -4.444], [1.257, 5.032, -4.447], [0.0, 0.0, -3.561], [0.0, 2.518, -3.561], [-2.518, 2.518, -3.561], [-2.518, 5.036, -3.561], [2.518, 2.518, -3.561], [2.518, 5.036, -3.561], [0.0, 5.036, -3.561], [0.0, 7.553, -3.561], [0.0, 1.259, -2.67], [0.0, 3.777, -2.67], [-2.518, 3.777, -2.67], [-2.518, 6.294, -2.67], [2.518, 3.777, -2.67], [2.518, 6.294, -2.67], [0.0, 6.294, -2.67], [0.0, 8.812, -2.67], [-3.777, 3.777, -1.78], [1.259, 1.259, -1.78], [-1.259, 1.259, -1.78], [-1.259, 3.777, -1.78], [-1.259, 6.294, -1.78], [3.777, 3.777, -1.78], [1.259, 3.777, -1.78], [1.259, 6.294, -1.78], [-3.777, 5.036, -0.89], [1.259, 2.518, -0.89], [-1.259, 2.518, -0.89], [-1.259, 5.036, -0.89], [-1.259, 7.553, -0.89], [3.777, 5.036, -0.89], [1.259, 5.036, -0.89], [1.259, 7.553, -0.89], [-2.518, 2.518, 0.0], [-2.518, 5.036, 0.0], [0.0, 0.0, 0.0], [0.0, 2.518, 0.0], [0.0, 5.036, 0.0], [0.0, 7.553, 0.0], [2.518, 2.518, 0.0], [2.518, 5.036, 0.0], [-2.518, 3.777, 0.89], [-2.518, 6.294, 0.89], [0.0, 1.259, 0.89], [0.0, 3.777, 0.89], [0.0, 6.294, 0.89], [0.0, 8.812, 0.89], [2.518, 3.777, 0.89], [2.518, 6.294, 0.89], [-1.259, 1.259, 1.78], [-1.259, 3.777, 1.78], [-3.777, 3.777, 1.78], [1.259, 1.259, 1.78], [1.259, 3.777, 1.78], [1.259, 6.294, 1.78], [-1.259, 6.294, 1.78], [3.777, 3.777, 1.78], [-1.259, 2.518, 2.67], [-1.259, 5.036, 2.67], [-3.777, 5.036, 2.67], [1.259, 2.518, 2.67], [1.259, 5.036, 2.67], [1.259, 7.553, 2.67], [-1.259, 7.553, 2.67], [3.777, 5.036, 2.67], [0.0, 0.0, 3.561], [0.0, 2.518, 3.561], [-2.518, 2.518, 3.561], [-2.518, 5.036, 3.561], [2.518, 2.518, 3.561], [2.518, 5.036, 3.561], [0.0, 5.036, 3.561], [0.0, 7.553, 3.561], [2.525, 3.785, 4.452], [2.52, 6.288, 4.452], [-0.003, 6.286, 4.449], [-0.002, 8.82, 4.45], [0.002, 1.254, 4.449], [-2.516, 3.783, 4.452], [0.001, 3.782, 4.454], [-2.517, 6.287, 4.45], [-1.263, 6.285, 5.34], [1.266, 3.781, 5.341], [3.781, 3.789, 5.344], [1.258, 6.283, 5.338], [-1.264, 3.784, 5.342], [-1.255, 1.252, 5.338], [-3.777, 3.778, 5.343], [1.26, 1.26, 5.341], [-1.257, 7.553, 6.19], [-1.26, 2.517, 6.197], [1.26, 7.546, 6.216], [1.263, 2.518, 6.219], [1.266, 5.031, 6.252], [-1.268, 5.033, 6.268], [3.793, 5.047, 6.272], [-3.769, 5.04, 6.254], [-0.034, 7.554, 7.06], [-0.031, 2.517, 7.07], [-2.474, 7.555, 7.075], [-2.493, 2.514, 7.082], [0.015, 5.031, 7.142], [-4.99, 5.044, 7.171], [-2.555, 5.039, 7.192], [2.515, 5.029, 7.163], [-0.02, 6.32, 7.985], [-0.01, 8.767, 8.024], [-0.004, 3.737, 8.013], [2.548, 3.734, 8.031], [2.529, 6.336, 8.028], [0.011, 1.322, 8.056], [-2.512, 3.71, 8.051], [-2.51, 6.355, 8.079], [1.277, 3.358, 8.783], [1.224, 6.663, 8.817], [1.225, 8.386, 8.863], [1.272, 1.828, 8.87], [-1.251, 3.752, 8.882], [-1.258, 6.296, 8.872], [-1.244, 8.806, 8.907], [-1.237, 1.284, 8.875], [-0.871, 2.368, 10.41], [-0.499, 7.336, 10.483], [1.331, 5.606, 10.475], [-3.767, 4.255, 10.674], [3.725, 4.983, 10.749], [-1.278, 4.771, 10.806], [1.407, 3.13, 10.931], [2.301, 7.359, 12.178], [-2.184, 6.691, 12.394], [0.324, 1.11, 12.66], [-0.388, 8.47, 12.76], [-0.48, 3.41, 12.773], [0.287, 5.728, 12.992], [2.86, 5.239, 13.238], [-2.745, 4.603, 13.607], [1.731, 3.332, 14.302], [1.214, 7.6, 14.636], [-1.281, 2.104, 14.931], [-0.509, 4.428, 15.052], [-0.452, 9.461, 15.042], [-1.299, 6.78, 15.14], [1.171, 1.26, 15.464], [1.752, 5.563, 15.858], [-2.742, 4.34, 16.514], [2.865, 3.594, 16.868], [0.322, 3.133, 17.169], [-0.5, 5.455, 17.283], [-0.538, 0.418, 17.289], [0.304, 7.773, 17.399], [-2.167, 2.29, 17.685], [-2.736, 6.575, 18.033], [1.753, 5.358, 18.734], [-3.866, 4.622, 19.096], [-1.288, 4.132, 19.394], [-0.501, 6.464, 19.522], [-0.475, 1.462, 19.533], [3.746, 3.75, 19.62], [1.208, 3.303, 19.942], [1.738, 7.591, 20.251], [-2.756, 6.298, 20.93], [2.862, 5.688, 21.374]]}}], "notes_on_the_results": {"notes": ["the search could add or remove atoms at the chemical potentials given, as if from a reservoir, and the interface energy includes what that gained; had the two crystals been their only source, with pure elements left over, the same cells would give 4.29 J/m², or less if those elements reacted in turn"]}, "run_times": ["structure search with the learned potential PET-MAD, 2 runs (214 to 240 atoms): 1,630 to 1,735 s each on 16 vCPUs (AMD EPYC).", "r²SCAN relaxation in our DFT code, 2 runs (214 to 240 atoms): 273 to 387 s each on 16 vCPUs (AMD EPYC).", "r²SCAN single point in our DFT code (240 atoms): 1,377 s on 16 vCPUs (AMD EPYC).", "r²SCAN single point in our DFT code (214 atoms): 145 s on 16 vCPUs (Intel Xeon)."]}